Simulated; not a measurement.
{"formula": "Zr3S", "space_group": "Cmcm", "property": "surface energy and work function", "of": {"face": "(0 0 1)", "termination": "half a plane of ZrS, with Zr at 1.73 Å beneath it as cut"}, "method": {"name": "r²SCAN on a slab", "program": "dft", "known_error": "In our r²SCAN tests, work functions were 0.2 eV too low on average and up to 0.7 (37 faces of 16 crystals), and five elements' mean surface energies within 21% of measurement; compounds' are untested."}, "notes": ["The surface stress is rough: in our test on one face of a metal, it went from 0.8 to 1.9 N/m with the mesh and the thickness.", "The cut leaves half of one plane on each side, and a face that ends in a whole plane can have very different values.", "The cut breaks 32.5 Zr–Zr (3.21 to 3.53 Å) and 21.7 Zr–S (2.67 to 2.92 Å) bonds per nm², for the two new faces together.", "The slab is bare and stoichiometric. A learned potential (PET-OMat) chose its cut and starting positions, from which r²SCAN relaxed it. A reconstruction may have been missed, and no other thickness was tried."], "caution": "The crystal's structure or ground state is in some doubt; see the notes after the results.", "values": {"surface_energy_J_per_m2": 1.83, "work_function_eV": 3.92, "tensile_surface_stress_averaged_over_directions_N_per_m": 1.3, "outer_atoms_move_out_from_slab_middle_A": {"Zr": -0.46, "S": -0.17}}, "structure": {"cell": {"a": 3.634, "b": 10.164, "c": 8.474}, "sites": [["Zr", "4c", 0, 0.057, 0.25], ["Zr", "8f", 0, 0.3603, 0.046], ["S", "4c", 0, 0.7702, 0.25]], "relaxed_in": "r²SCAN", "starting_structure": "a calculated one from the Alexandria database", "slab": {"atoms": 32, "thickness_A": 16.9, "surface_cell": {"a": 3.63, "b": 10.16, "gamma": 90.0}}}, "ground_state": {"method": "r²SCAN", "program": "dft", "energy_above_hull_meV_per_atom": 28, "magnetic_order": "none"}, "notes_on_the_results": {"notes": ["Another cut of this face gives 1.73 J/m², as the mean of its two sides.", "The remaining notes are on the crystal's structure and ground state.", "Learned potentials relaxed some other structures of this formula and put them higher, and DFT didn't calculate them, so one may still be lower."]}, "run_times": {"this_property": ["The learned potential PET-OMat, first guess at the structure, which DFT may not use (8 atoms): 9 s on 4 vCPUs (Intel Xeon).", "The learned potential PET-OMat, screening and relaxations of candidate slabs, 3 runs (at most 112 atoms): from 28 s (1 face) to 2.3 min (14 faces) on 16 vCPUs, summing to 3.3 min.", "r²SCAN relaxation in a fixed cell, 4 runs (cell with vacuum): from 29 s (24 atoms, 50 k-points, 6 steps) to 80 s (32 atoms, 40 k-points, 7 steps) on 16 vCPUs, summing to 3.3 min.", "r²SCAN single point, 2 runs: 65 s (8 atoms, 1,365 k-points) and 84 s (24 atoms, 105 k-points, cell with vacuum) on 4 vCPUs (Intel Xeon 6975P-C).", "r²SCAN single point, 6 runs: from 15 s (8 atoms, 1,512 k-points) to 75 s (32 atoms, 90 k-points, cell with vacuum) on 16 vCPUs (Intel Xeon), summing to 4.0 min.", "Together these used 3.0 vCPU-hours.", "These runs were for 4 cuts of its faces together."]}}